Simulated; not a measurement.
{"formula": "PbH3SBr3", "space_group": "Cm", "property": "Bader charges", "method": {"name": "r²SCAN+rVV10, with Bader's analysis of the density", "program": "our DFT code", "known_error": "In our tests on over 100 crystals, our DFT code's and VASP's mean charges of an element differed by 0.01 e in the median, and by about 0.3 e at most, in perchlorates, where our DFT code's match a calculation with all the electrons."}, "notes": ["Sites are numbered by element in the order of the structure's list, and are given only where an element's atoms differ by 0.05 e or more.", "A Bader charge is not an oxidation state: in a salt it's usually smaller, and in an alloy it also counts how the atoms share the space.", "Our own script averages the atoms' charges, and gives any maximum of the density on a bond between two like atoms of a non-metal or metalloid to those atoms.", "The values leave out spin–orbit coupling.", "The remaining notes are on the crystal's structure and ground state.", "Without spin–orbit coupling, the gap in r²SCAN+rVV10 of a halide of Tl or Pb is typically about 10% too narrow.", "With spin–orbit coupling a gap in r²SCAN+rVV10 is usually too narrow, so it needn't be nearer the real one than the gap without."], "structure": {"cell": {"a": 14.215, "b": 4.518, "c": 11.42, "beta": 90.95}, "sites": [["Pb", "2a", 0, 0, 0], ["Pb", "2a", 0.0073, 0, 0.4964], ["H", "2a", 0.2737, 0, 0.8849], ["H", "2a", 0.6925, 0, 0.3588], ["H", "4b", 0.2983, 0.2839, 0.2892], ["H", "4b", 0.3023, 0.2161, 0.7393], ["S", "2a", 0.2385, 0, 0.7701], ["S", "2a", 0.7374, 0, 0.2511], ["Br", "2a", 0.0654, 0, 0.25], ["Br", "2a", 0.3579, 0, 0.0504], ["Br", "2a", 0.3664, 0, 0.45], ["Br", "2a", 0.6311, 0, 0.9432], ["Br", "2a", 0.6458, 0, 0.5426], ["Br", "2a", 0.9349, 0, 0.7447]], "relaxed_in": "r²SCAN+rVV10", "starting_structure": "a calculated one from the Alexandria database"}, "values": {"mean_charges_e": {"Pb": 1.21, "H": 0.15, "S": 0.2, "Br": -0.62}, "charges_of_unlike_sites_e": {"H1": 0.19, "H2": 0.19, "H3": 0.12, "H4": 0.15, "S1": 0.16, "S2": 0.24}, "mean_basin_volumes_Å3": {"Pb": 25.5, "H": 5.0, "S": 23.5, "Br": 39.8}}, "ground_state": {"method": "r²SCAN+rVV10", "program": "our DFT code", "energy_above_hull_meV_per_atom": 20, "magnetic_order": "none"}, "run_times": {"this_property": ["Our DFT code, r²SCAN+rVV10 single point with Bader charges (16 atoms, 108 k-points): 35 s on 16 vCPUs (Intel Xeon)."]}}